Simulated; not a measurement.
{"formula": "Rb2W3O9(TeO3)", "space_group": "P31c", "property": "spin–orbit splittings at the band edges", "method": {"name": "r²SCAN with spin–orbit coupling", "program": "dft", "known_error": "In our tests on 11 semiconductors with no atom heavier than tellurium, r²SCAN's split-off energies were typically 5% under the measured ones (in Carrier and Wei, arXiv:cond-mat/0403409), while its gaps are usually too narrow, and its spin splittings have had only one test against measurement (Sakano et al., arXiv:1205.3005)."}, "notes": ["The bands, and so the gap, were made self-consistent with spin–orbit coupling, with no atom moved.", "Coordinates of k are in the reciprocal axes of the conventional cell.", "The remaining notes are on the crystal's structure and ground state.", "In a wide-gap oxide of Ti, V, Nb, Ta, Mo or W, the gap in r²SCAN is typically 0 to 15% below the measured edge of absorption, by our tests.", "With spin–orbit coupling a gap in r²SCAN is usually too narrow, so it needn't be nearer the real one than the gap without."], "caution": "The crystal's structure or ground state is in some doubt; see the notes after the results.", "structure": {"cell": {"a": 7.315, "c": 12.216}, "sites": [["Rb", "2b", "1/3", "2/3", 0], ["Rb", "2b", "1/3", "2/3", 0.3826], ["W", "6c", 0.1452, 0.339, 0.7137], ["Te", "2a", 0, 0, 0.4549], ["O", "6c", 0.0881, 0.5487, 0.7534], ["O", "6c", 0.1273, 0.248, 0.2033], ["O", "6c", 0.1322, 0.2616, 0.8811], ["O", "6c", 0.1941, 0.3932, 0.5743]], "relaxed_in": "r²SCAN", "starting_structure": "a measured one from the Crystallography Open Database"}, "values": {"r²SCAN_gap_without_the_coupling_eV": 3.22, "r²SCAN_gap_with_the_coupling_eV": 3.01, "valence_top_at": "H", "conduction_bottom_at": "near k = (0.02, 0, 0)", "valence_spin_splitting_meV": 0, "conduction_spin_splitting_meV": 7, "conduction_spin_splitting_coefficient_α_eV_Å": 0.18}, "ground_state": {"method": "r²SCAN", "program": "dft", "energy_above_hull_meV_per_atom": 0, "magnetic_order": "none"}, "notes_on_the_results": {"notes": ["Without the coupling, neither edge is a threefold level that lies clear of the other bands, so no split-off energy is given.", "Spins at the valence edge: the band's two branches lie within 1 meV of each other. The edge is a valley away from the k-points at which time reversal makes them meet, so it has no linear coefficient. Of such points the band comes nearest to the edge at Γ, 14 meV lower, near which its branches part by 2αk, with α of 0.09 eV Å across [0 0 1] and next to nothing along it.", "Spins at the conduction edge: the band's two branches lie 7.4 meV apart. The edge lies 0.021 Å⁻¹ from Γ, where time reversal makes them meet, and 1.8 meV lower than the band there. Near Γ they part by 2αk, with a linear coefficient α of 0.18 eV Å across [0 0 1] and next to nothing along it. The two branches carry next to no spin. What they have is about 1% of a full spin, and its share on one axis, 50%, doesn't count.", "The remaining notes are on the crystal's structure and ground state.", "The crystal's relaxation moved far from the starting structure.", "The ground state's band edges weren't searched for again with spin–orbit coupling, so its gap with that may be too wide."]}, "run_times": {"this_property": ["r²SCAN+SOC single point with band energies (36 atoms, 32 k-points, with a search for the band edges over many further k-points): 2.0 min on 16 vCPUs (AMD EPYC)."]}}